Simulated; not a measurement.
{"series": "Ions by the loss of NMe2 from W(NtBu)ₙ(NMe2), in the gas", "what_changes": "the number of NtBu ligands, n", "about": "These values are gathered from the members' own records, and the series may have further members that aren't given here. A pair of members is compared in the methods that have both. The methods disagree on it if two put it in opposite orders, each by more than any stated margin, and it's otherwise too close to tell if one is within that margin. Signs are counted likewise. A percentage is null where the mean size is within the margin. Agreement between methods doesn't show that they're right.", "quantities": [{"quantity": "the threshold at 0 K of dissociative attachment, with the electron on what is lost, in eV", "methods_and_checks": ["A threshold is the least energy that an electron has to bring for the parts at rest, with no barrier or resonance calculated, and a negative one means that the step gives out energy. Single points in PySCF, in a triple-zeta basis with diffuse functions (quadruple zeta for CCSD(T)), on ωB97X-D3(BJ) structures, with a shared spin–orbit shift and, unless the value is vertical, zero-point energy. A member may never have been made. Each ion has the lowest form that any start reached. Other isomers weren't searched for, and may lie lower. Thresholds of attachment aren't checked against measurements."], "members": [{"member": "e⁻ + W(NMe2) → W + NMe2⁻", "note": "The spin–orbit shift, which is only rough for a transition metal's ions, is 0.30 eV for this value. The quintet of W lies too close to its septet to be sure of its spin.", "ωB97M-V": 3.13, "PBE0-D3(BJ)": 2.74, "r²SCAN-D4": 2.61, "B2GP-PLYP-D3(BJ)": 3.3, "CCSD(T)": 3.06}, {"member": "e⁻ + W(NtBu)(NMe2) → W(NtBu) + NMe2⁻", "note": "The doublet of W(NtBu)(NMe2) lies too close to its quartet to be sure of its spin. In the reference determinant of B2GP-PLYP-D3(BJ), W(NtBu) is a mixture of spins (⟨S²⟩ is 2.31, against 2.00 for a pure triplet), which makes B2GP-PLYP-D3(BJ) less sure.", "ωB97M-V": 2.88, "PBE0-D3(BJ)": 3.16, "r²SCAN-D4": 3.26, "B2GP-PLYP-D3(BJ)": 3.05}, {"member": "e⁻ + W(NtBu)2(NMe2) → W(NtBu)2 + NMe2⁻", "note": "In ωB97M-V, W(NtBu)2 is a mixture of spins (⟨S²⟩ is 0.27, against 0.00 for a pure singlet), and no energy is corrected for that.", "ωB97M-V": 3.45, "PBE0-D3(BJ)": 3.5, "r²SCAN-D4": 3.47, "B2GP-PLYP-D3(BJ)": 3.55}], "agreement": {"margin": 0.05, "all methods": {"on_each_member's_sign": {"agree": 3, "disagree": 0}, "on_each_pair's_order": {"agree": 2, "disagree": 1}}, "PBE0-D3(BJ) against ωB97M-V": {"on_each_member's_sign": {"agree": 3, "disagree": 0}, "on_each_pair's_order": {"agree": 2, "disagree": 1}, "mean_difference": -0.02, "mean_absolute_difference_as_percent_of_the_mean_size": 7.6, "mean_absolute_difference_in_changes_between_members_as_percent_of_their_mean_size": 117.5}, "r²SCAN-D4 against ωB97M-V": {"on_each_member's_sign": {"agree": 3, "disagree": 0}, "on_each_pair's_order": {"agree": 2, "disagree": 1}, "mean_difference": -0.04, "mean_absolute_difference_as_percent_of_the_mean_size": 9.7, "mean_absolute_difference_in_changes_between_members_as_percent_of_their_mean_size": 157.9}, "B2GP-PLYP-D3(BJ) against ωB97M-V": {"on_each_member's_sign": {"agree": 3, "disagree": 0}, "on_each_pair's_order": {"agree": 3, "disagree": 0}, "mean_difference": 0.147, "mean_absolute_difference_as_percent_of_the_mean_size": 4.7, "mean_absolute_difference_in_changes_between_members_as_percent_of_their_mean_size": 12.3}}}, {"quantity": "the threshold at 0 K of dissociative ionisation, in eV", "methods_and_checks": ["A threshold is the least energy that an electron has to bring for the parts at rest, with no barrier or resonance calculated, and a negative one means that the step gives out energy. Single points in PySCF, in a triple-zeta basis with diffuse functions (quadruple zeta for CCSD(T)), on ωB97X-D3(BJ) structures, with a shared spin–orbit shift and, unless the value is vertical, zero-point energy. A member may never have been made. Each ion has the lowest form that any start reached. Other isomers weren't searched for, and may lie lower. The check that follows covers only the members that are marked as within it. On 16 measured thresholds of dissociative ionisation (of halomethanes, three hydrides and three carbonyls), ωB97M-V is off by a mean of 0.25 eV (2.1%), which passes the limit of 3% that was set beforehand, as do its trends."], "members": [{"member": "e⁻ + W(NMe2) → W⁺ + NMe2 + 2 e⁻", "ωB97M-V": 11.17, "PBE0-D3(BJ)": 10.95, "r²SCAN-D4": 10.93, "B2GP-PLYP-D3(BJ)": 11.29, "CCSD(T)": 11.21}, {"member": "e⁻ + W(NtBu)(NMe2) → W(NtBu)⁺ + NMe2 + 2 e⁻", "note": "The doublet of W(NtBu)(NMe2) lies too close to its quartet to be sure of its spin.", "ωB97M-V": 10.08, "PBE0-D3(BJ)": 9.92, "r²SCAN-D4": 9.88, "B2GP-PLYP-D3(BJ)": 10.12}, {"member": "e⁻ + W(NtBu)2(NMe2) → W(NtBu)2⁺ + NMe2 + 2 e⁻", "note": "In the reference determinant of B2GP-PLYP-D3(BJ), W(NtBu)2⁺ is a mixture of spins (⟨S²⟩ is 0.99, against 0.75 for a pure doublet), which makes B2GP-PLYP-D3(BJ) less sure.", "ωB97M-V": 10.63, "PBE0-D3(BJ)": 10.36, "r²SCAN-D4": 10.3, "B2GP-PLYP-D3(BJ)": 10.59}], "agreement": {"margin": 0.05, "all methods": {"on_each_member's_sign": {"agree": 3, "disagree": 0}, "on_each_pair's_order": {"agree": 3, "disagree": 0}}, "PBE0-D3(BJ) against ωB97M-V": {"on_each_member's_sign": {"agree": 3, "disagree": 0}, "on_each_pair's_order": {"agree": 3, "disagree": 0}, "mean_difference": -0.217, "mean_absolute_difference_as_percent_of_the_mean_size": 2.0, "mean_absolute_difference_in_changes_between_members_as_percent_of_their_mean_size": 10.1}, "r²SCAN-D4 against ωB97M-V": {"on_each_member's_sign": {"agree": 3, "disagree": 0}, "on_each_pair's_order": {"agree": 3, "disagree": 0}, "mean_difference": -0.257, "mean_absolute_difference_as_percent_of_the_mean_size": 2.4, "mean_absolute_difference_in_changes_between_members_as_percent_of_their_mean_size": 11.9}, "B2GP-PLYP-D3(BJ) against ωB97M-V": {"on_each_member's_sign": {"agree": 3, "disagree": 0}, "on_each_pair's_order": {"agree": 3, "disagree": 0}, "mean_difference": 0.04, "mean_absolute_difference_as_percent_of_the_mean_size": 0.6, "mean_absolute_difference_in_changes_between_members_as_percent_of_their_mean_size": 14.7}}}, {"quantity": "the threshold at 0 K of dissociative attachment, with the electron on what remains, in eV", "methods_and_checks": ["A threshold is the least energy that an electron has to bring for the parts at rest, with no barrier or resonance calculated, and a negative one means that the step gives out energy. Single points in PySCF, in a triple-zeta basis with diffuse functions (quadruple zeta for CCSD(T)), on ωB97X-D3(BJ) structures, with a shared spin–orbit shift and, unless the value is vertical, zero-point energy. A member may never have been made. Each ion has the lowest form that any start reached. Other isomers weren't searched for, and may lie lower. Thresholds of attachment aren't checked against measurements."], "members": [{"member": "e⁻ + W(NMe2) → W⁻ + NMe2", "ωB97M-V": 2.54, "PBE0-D3(BJ)": 2.38, "r²SCAN-D4": 2.31, "B2GP-PLYP-D3(BJ)": 2.76, "CCSD(T)": 2.47}, {"member": "e⁻ + W(NtBu)(NMe2) → W(NtBu)⁻ + NMe2", "note": "The doublet of W(NtBu)(NMe2) lies too close to its quartet to be sure of its spin.", "ωB97M-V": 2.77, "PBE0-D3(BJ)": 2.96, "r²SCAN-D4": 2.94, "B2GP-PLYP-D3(BJ)": 3.06}, {"member": "e⁻ + W(NtBu)2(NMe2) → W(NtBu)2⁻ + NMe2", "ωB97M-V": 2.6, "PBE0-D3(BJ)": 2.72, "r²SCAN-D4": 2.61, "B2GP-PLYP-D3(BJ)": 2.88}], "agreement": {"margin": 0.05, "all methods": {"on_each_member's_sign": {"agree": 3, "disagree": 0}, "on_each_pair's_order": {"agree": 3, "disagree": 0}}, "PBE0-D3(BJ) against ωB97M-V": {"on_each_member's_sign": {"agree": 3, "disagree": 0}, "on_each_pair's_order": {"agree": 3, "disagree": 0}, "mean_difference": 0.05, "mean_absolute_difference_as_percent_of_the_mean_size": 5.9, "mean_absolute_difference_in_changes_between_members_as_percent_of_their_mean_size": 152.2}, "r²SCAN-D4 against ωB97M-V": {"on_each_member's_sign": {"agree": 3, "disagree": 0}, "on_each_pair's_order": {"agree": 3, "disagree": 0}, "mean_difference": -0.0167, "mean_absolute_difference_as_percent_of_the_mean_size": 5.2, "mean_absolute_difference_in_changes_between_members_as_percent_of_their_mean_size": 173.9}, "B2GP-PLYP-D3(BJ) against ωB97M-V": {"on_each_member's_sign": {"agree": 3, "disagree": 0}, "on_each_pair's_order": {"agree": 3, "disagree": 0}, "mean_difference": 0.263, "mean_absolute_difference_as_percent_of_the_mean_size": 10.0, "mean_absolute_difference_in_changes_between_members_as_percent_of_their_mean_size": 30.4}}}]}